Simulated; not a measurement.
{"formula": "SrAu3Sb2", "space_group": "P-1", "property": "orbital make-up of the electronic states", "method": {"name": "r²SCAN+rVV10, with Löwdin's projections of the states", "program": "our DFT code", "known_error": "In our tests on 61 crystals, our DFT code and VASP agreed within 0.05 eV on a centre and 1 point on a share nine times in ten, but another choice of orbitals often changes a share by 10 to 60% of itself, and typically moves a centre by 0.1 eV, or by 0.3 for an early metal's d and 0.7 for a metal's p."}, "notes": ["Our DFT code projects the states on free atoms' orbitals, made orthogonal by Löwdin's method, and our own script averages over energy, so counts and shares are approximate.", "A shell's centre is the mean energy of the middle 80% of its filled states, over all its element's atoms, and its marks are the means around their 10% and 90% points. Its count includes its share of the bonds, so a formally empty shell has one too.", "Energies are from the Fermi level, and states are counted down to −12 eV, or −17 for Sb 5s and Sb 5p. A shell may have gaps between its marks, so its centre is a mean and needn't be a level. Weight in a distant band can pull a mark far out, and the centre too.", "Densities of states are of both spins, and are converged to about 5%, except beside narrow peaks and in dips. Those at the Fermi level are averaged over about 0.1 eV, so beside a steep edge they take in its tail.", "The rest of the states lies in shells that aren't named, such as most elements' outer s, or in no orbital, as between the atoms. Most metals' empty p shells aren't projected on, so their neighbours' counts and shares take in part of that weight.", "The empty d shell of Sr is projected on for the shares, and not for the counts.", "The d shell of Sr is wide enough to take in part of the neighbours' states, so its weight at the Fermi level can be too high.", "These states are calculated without spin–orbit coupling, which would split Au 5d and Sb 5p."], "caution": "The crystal's structure or ground state is in some doubt; see the notes after the results.", "values": {"filled_shells": {"Au 5d": {"electrons_per_atom": 9.7, "centre_eV": -4.88, "lower_mark_eV": -6.2, "upper_mark_eV": -3.3}, "Sb 5s": {"electrons_per_atom": 1.8, "centre_eV": -9.92, "lower_mark_eV": -11.4, "upper_mark_eV": -3.6}, "Sb 5p": {"electrons_per_atom": 3.9, "centre_eV": -3.56, "lower_mark_eV": -6.7, "upper_mark_eV": -0.9}}, "states_at_the_fermi_level_per_eV_per_atom": 0.16, "mean_states_per_eV_per_atom_in_ranges_from_the_fermi_level": {"−1.5 to 0 eV": 0.34, "−0.3 to 0 eV": 0.16, "0 to 0.3 eV": 0.17, "0 to 1.5 eV": 0.32}, "shares_at_the_fermi_level_percent": {"Sb 5p": 41, "Sr 4d": 16, "Au 5d": 13, "Sb 5s": 5, "the rest": 26}, "states_at_the_fermi_level_per_eV_per_atom_of_its_element": {"Sr 4d": 0.16, "Au 5d": 0.042, "Sb 5s": 0.024, "Sb 5p": 0.2}}, "structure": {"cell": {"a": 4.884, "b": 7.717, "c": 8.737, "alpha": 112.84, "beta": 104.41, "gamma": 93.79}, "sites": [["Sr", "2i", 0.1407, 0.1031, 0.3068], ["Au", "2i", 0.177, 0.3908, 0.0753], ["Au", "2i", 0.324, 0.5817, 0.6303], ["Au", "2i", 0.3353, 0.2659, 0.7551], ["Sb", "2i", 0.205, 0.6971, 0.3754], ["Sb", "2i", 0.3728, 0.809, 0.9759]], "relaxed_in": "r²SCAN+rVV10", "starting_structure": "a calculated one from the Alexandria database"}, "ground_state": {"method": "r²SCAN+rVV10", "program": "our DFT code", "energy_above_hull_meV_per_atom": 58, "magnetic_order": "none"}, "notes_on_the_results": {"notes": ["Within 1.5 eV of the Fermi level the density of states, per eV and atom and averaged over about 0.1 eV, is highest (0.51) at −1.35 eV. Within 1.5 eV of the Fermi level it is lowest (0.14) at −0.10 eV.", "The remaining notes are on the crystal's structure and ground state.", "The crystal's relaxation moved far from the starting structure."]}, "run_times": {"this_property": ["Our DFT code, r²SCAN+rVV10 single point with density of states, 2 runs (12 atoms, 200 k-points, 1,260-point k-mesh for the density of states): 2.2 min each on 16 vCPUs (AMD EPYC).", "Of these, the runs added for the analysis of the shells (methods run: r²SCAN+rVV10) used 35 vCPU-minutes.", "Of these, the runs added for the analysis of the Fermi level (methods run: r²SCAN+rVV10) used 35 vCPU-minutes.", "A calculation may also rest on runs that weren't added for it."]}}